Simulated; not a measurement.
{"formula": "K2Yb2BiP", "space_group": "P4mm", "property": "orbital make-up of the electronic states", "method": {"name": "r²SCAN+rVV10, with Löwdin's projections of the states", "program": "our DFT code", "known_error": "In our tests on 61 crystals, our DFT code and VASP agreed within 0.05 eV on a centre and 1 point on a share nine times in ten, but another choice of orbitals often changes a share by 10 to 60% of itself, and typically moves a centre by 0.1 eV, or by 0.3 for an early metal's d and 0.7 for a metal's p."}, "notes": ["Our DFT code projects the states on free atoms' orbitals, made orthogonal by Löwdin's method, and our own script averages over energy, so counts and shares are approximate.", "A shell's centre is the mean energy of the middle 80% of its filled states, over all its element's atoms, and its marks are the means around their 10% and 90% points. Its count includes its share of the bonds, so a formally empty shell has one too.", "Energies are from the valence-band top, and states are counted down to −12 eV, or −17 for K 3p, Yb 5d, Bi 6s, Bi 6p and P 3p. A shell may have gaps between its marks, so its centre is a mean and needn't be a level. Weight in a distant band can pull a mark far out, and the centre too.", "The shares of the highest filled and the lowest empty state are means over any states that are degenerate with them. Those within 0.3 eV can differ, since a flatter band nearby can outweigh that state.", "The rest of the states lies in shells that aren't named, such as most elements' outer s, or in no orbital, as between the atoms. At the lowest empty state it is so large that the named shells are a poor description. Most metals' empty p shells aren't projected on, so their neighbours' counts and shares take in part of that weight.", "The d shell of Yb is wide enough to take in part of the neighbours' states, so its weight in the filled states can be too high.", "These states are calculated without spin–orbit coupling, which would split Bi 6p and Yb 4f, and could mix or swap the make-up of the band edges.", "The remaining notes are on the crystal's structure and ground state.", "r²SCAN binds trivalent Yb too weakly, by about 0.6 eV for each Yb atom beyond its usual error, and divalent YbCl₂ by 0.4, in our tests against measurement.", "r²SCAN puts ytterbium's filled 4f states too high, so the real gap may be much wider than r²SCAN's.", "With spin–orbit coupling a gap in r²SCAN+rVV10 is usually too narrow, so it needn't be nearer the real one than the gap without."], "structure": {"cell": {"a": 5.062, "c": 8.076}, "sites": [["K", "1a", 0, 0, 0], ["K", "1b", 0.5, 0.5, 0.2552], ["Yb", "2c", 0.5, 0, 0.6554], ["Bi", "1a", 0, 0, 0.4217], ["P", "1b", 0.5, 0.5, 0.818]], "relaxed_in": "r²SCAN+rVV10", "starting_structure": "a calculated one from the Open Quantum Materials Database"}, "values": {"filled_shells": {"K 3p": {"electrons_per_atom": 6.0, "centre_eV": -15.95, "lower_mark_eV": -16.2, "upper_mark_eV": -15.7}, "Yb 5d": {"electrons_per_atom": 1.6, "centre_eV": null, "lower_mark_eV": null, "upper_mark_eV": -1.3}, "Yb 4f": {"electrons_per_atom": 13.8, "centre_eV": -0.08, "lower_mark_eV": -0.2, "upper_mark_eV": 0.0}, "Bi 6s": {"electrons_per_atom": 1.6, "centre_eV": -10.84, "lower_mark_eV": -11.0, "upper_mark_eV": -10.1}, "Bi 6p": {"electrons_per_atom": 4.1, "centre_eV": -2.2, "lower_mark_eV": -3.4, "upper_mark_eV": -1.6}, "P 3p": {"electrons_per_atom": 4.1, "centre_eV": -2.62, "lower_mark_eV": -3.6, "upper_mark_eV": -2.0}}, "shares_within_0.3_eV_of_the_valence_band_top_percent": {"Yb 4f": 98, "Yb 5d": 1, "the rest": 1}, "shares_within_0.3_eV_of_the_conduction_band_bottom_percent": {"Yb 5d": 54, "Yb 4f": 10, "Bi 6s": 2, "Bi 6p": 2, "P 3p": 1, "the rest": 32}, "shares_of_the_highest_filled_state_percent": {"Yb 4f": 97, "Yb 5d": 1, "P 3p": 1, "Bi 6p": 1}, "shares_of_the_lowest_empty_state_percent": {"Yb 5d": 53, "Yb 4f": 5, "Bi 6s": 2, "Bi 6p": 1, "the rest": 40}}, "ground_state": {"method": "r²SCAN+rVV10", "program": "our DFT code", "energy_above_hull_meV_per_atom": 132, "magnetic_order": "none"}, "notes_on_the_results": {"notes": ["Part of Yb 5d lies far down, among the s bands, which pull its lower mark down to −10.5 eV, and can pull its centre too, which comes out at −3.73 eV, so neither is given as a value.", "The highest energy at which K 3p holds most of the states is −15.72 eV, and the next band begins 4.60 eV above that.", "The remaining notes are on the crystal's structure and ground state.", "Spin–orbit coupling takes the ground state's density of states at the Fermi level from 0.00 to 9.39 per eV per atom."]}, "run_times": {"this_property": ["Our DFT code, r²SCAN+rVV10 single point with density of states (6 atoms, 144 k-points, 847-point k-mesh for the density of states): 29 s on 16 vCPUs (Intel Xeon)."]}}